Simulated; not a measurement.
{"formula": "Cu6Sn5", "space_group": "C2/c", "property": "relaxed structure and ground state", "method": {"name": "B3LYP", "program": "dft", "in_general": "The crystal is relaxed with density functional theory in a plane-wave PAW code, using B3LYP, a hybrid functional that was fitted to molecules, with a fifth of exact exchange, with spin. DFT starts from a learned potential's guess (PET-MAD or PET-OMat) where that lies near the starting structure, and from the starting structure too where the guess goes far. A few collinear magnetic orders are tried wherever a moment survives, and the relaxation keeps the starting symmetry unless such an order lowers it. All this is at 0 K, for perfectly ordered crystals, without zero-point energy, spin–orbit coupling, a Hubbard U or long-range dispersion forces. Here r²SCAN relaxes each crystal first and searches its magnetic orders. B3LYP then relaxes it again on a coarser k-mesh, and its energy is corrected to the usual mesh by the change that r²SCAN shows between the two. In HSE06, where we tested it, that leaves an error of about 2 meV per atom in an insulator, and up to 20 in a metal. Where both functionals give a crystal no moments and a gap of over 0.15 eV, and r²SCAN shows that the coarser mesh displaces its structure, that is corrected in the same way."}, "notes": ["B3LYP began from r²SCAN's result, and ran on a coarser k-mesh. Its energy is corrected to the usual mesh by the change that r²SCAN shows between the two, which in a metal leaves it uncertain by 5 to 20 meV per atom."], "structure": {"cell": {"a": 11.302, "b": 7.45, "c": 10.136, "beta": 98.85}, "sites": [["Cu", "4a", 0, 0, 0], ["Cu", "4e", 0, 0.1649, 0.25], ["Cu", "8f", 0.1008, 0.4756, 0.2025], ["Cu", "8f", 0.194, 0.0061, 0.8921], ["Sn", "4e", 0, 0.8032, 0.25], ["Sn", "8f", 0.1097, 0.3357, 0.4716], ["Sn", "8f", 0.2139, 0.1548, 0.1446]], "relaxed_in": "B3LYP", "starting_structure": "a measured one from the Crystallography Open Database", "before_relaxation": {"space_group": "C2/c", "cell": {"a": 11.036, "b": 7.288, "c": 9.841, "beta": 98.81}, "sites": [["Cu", "4a", 0, 0, 0], ["Cu", "4e", 0, 0.1667, 0.25], ["Cu", "8f", 0.1, 0.4862, 0.2], ["Cu", "8f", 0.1959, 0.0069, 0.8917], ["Sn", "4e", 0, 0.8057, 0.25], ["Sn", "8f", 0.1083, 0.3472, 0.4666], ["Sn", "8f", 0.2116, 0.1667, 0.1442]]}}, "values": {"volume_Å3_per_atom": 19.17, "density_g_per_cm3": 7.68, "formation_energy_eV_per_atom": 0.092, "band_gap_eV": 0.0, "magnetic_order": "none"}, "measured": ["Measured at an unlisted temperature: a = 11.036 Å, b = 7.288 Å, c = 9.841 Å and β = 98.81° (Larsson et al., Acta Crystallographica B, 1994; COD 2101211). The relaxed volume is 7.8% larger. In the measured cell, the relaxed fractional coordinates put every atom within 0.10 Å of its measured place."], "notes_on_the_results": {"notes": ["Relaxed Cu₆Sn₅: space group C2/c, 22 atoms in the primitive cell, 19.17 Å³ per atom, 7.68 g/cm³", "Neighbours: Cu1 has 4 Cu (2 at 2.60 and 2 at 2.82 Å) and 6 Sn (2 at 2.83, 2 at 2.87 and 2 at 2.93 Å). Cu2 has 6 Cu (2 at 2.66, 2 at 2.74 and 2 at 2.82 Å) and 5 Sn (1 at 2.70, 2 at 2.71 and 2 at 2.79 Å). Cu3 has 3 Cu (1 at 2.61, 1 at 2.65 and 1 at 2.66 Å) and 6 Sn at 2.75 to 2.93 Å. Cu4 has 3 Cu (1 at 2.60, 1 at 2.65 and 1 at 2.74 Å) and 6 Sn at 2.74 to 2.88 Å. Sn1 has 7 Cu at 2.70 to 2.93 Å and 4 Sn (2 at 3.41 and 2 at 3.43 Å). Sn2 and Sn3 have 7 Cu at 2.71 to 2.93 Å and 3 Sn at 3.39 to 3.47 Å.", "Formation energy: 0.092 eV per atom, from fcc Cu (space group Fm-3m) and grey Sn (space group Fd-3m).", "Magnetism: no moments. No lower state with moments came from a search in r²SCAN.", "r²SCAN had relaxed the crystal to 17.66 Å³ per atom.", "Band gap (B3LYP): none, so it is a metal."]}, "run_times": {"this_calculation": ["The learned potential PET-MAD, first guess at the structure, which DFT may not use (22 atoms): 21 s on 4 vCPUs (Intel Xeon).", "r²SCAN single point, 6 runs (22 atoms): from 8 s (96 k-points, light settings) to 46 s (240 k-points) on 16 vCPUs, summing to 1.9 min.", "r²SCAN single point (22 atoms, 36 k-points): 18 s on 4 vCPUs (AMD EPYC).", "r²SCAN relaxation, 2 runs (22 atoms, 4 steps): 14 s (100 k-points) and 30 s (256 k-points) on 16 vCPUs (AMD EPYC).", "B3LYP relaxation (22 atoms, 36 k-points, 6 steps): 16 min on 32 vCPUs (AMD EPYC).", "Together these used 9.0 vCPU-hours."]}}